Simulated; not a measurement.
{"formula": "Pb2O3", "space_group": "P2_1/c", "property": "pair of antisites", "of": {"defect": "O and Pb on each other's sites", "ends_as": "another defect, in which an exchanged atom lies far from the site that it was given", "charge": 0}, "method": {"name": "r²SCAN supercell, relaxed in a fixed cell", "program": "dft", "known_error": "It wasn't checked against measurement; in seven tests a larger cell changed it by up to 0.34 eV, and may change it by more where the two atoms aren't neighbours or leave their sites."}, "notes": ["Two nearby atoms of unlike elements, from among O and Pb, were exchanged in a supercell of 80 atoms that repeats every 10.3 Å, and all atoms were relaxed in the fixed cell.", "Only the neutral defect was calculated, though in a crystal with a gap a charged one may cost less.", "An element's sites are numbered in the order in which the structure lists them.", "The values leave out spin–orbit coupling.", "The remaining notes are on the crystal's structure and ground state.", "The gap in r²SCAN is typically 20 to 30% too narrow, by our tests."], "caution": "Some of these results are doubtful; see the notes after them.", "structure": {"cell": {"a": 7.603, "b": 5.672, "c": 7.878, "beta": 113.01}, "sites": [["Pb", "4e", 0.0872, 0.2457, 0.1165], ["Pb", "4e", 0.3876, 0.7421, 0.8498], ["O", "4e", 0.063, 0.0695, 0.3584], ["O", "4e", 0.1906, 0.5899, 0.5511], ["O", "4e", 0.3677, 0.1271, 0.762]], "relaxed_in": "r²SCAN", "starting_structure": "a calculated one from the Materials Project"}, "values": {"energy_to_exchange_two_nearby_atoms_eV": 6.45}, "ground_state": {"method": "r²SCAN", "program": "dft", "energy_above_hull_meV_per_atom": 9, "magnetic_order": "none"}, "notes_on_the_results": {"notes": ["The cheapest pair that stays exchanged is O3–Pb1 (4.73 Å), whose exchange takes 6.45 eV.", "The exchanged Pb ends 1.7 Å and the exchanged O ends 2.1 Å from the site that it was given, so the energy is that of what the swap turns into, and not of a plain pair of antisites. The distances that shorten by 0.4 Å or more, to under 3.6 Å, are 1 O–Pb from 3.34 to 2.18 Å, 1 O–O from 2.11 to 1.36 Å, 3 O–Pb from 2.74 to 2.26 Å, 2 O–Pb from 3.08 to 2.27 Å, 1 O–Pb from 3.92 to 2.22 Å, 1 O–Pb from 3.52 to 2.26 Å and 29 more, which may include new bonds. Besides, 4 O and 4 Pb move by 0.6 to 2.1 Å.", "The crystal's gap in r²SCAN is 1.41 eV, and the swap leaves 2.0 empty states in it, about 0.8 eV above the valence band. Its filled levels lie up to about 0.3 eV above the valence band.", "A learned potential (PET-OMat) gave DFT its first guesses. It also pushed the atoms around this pair to look for other minima, and the lowest that it reached in that way went back in DFT. Also relaxed: O3–Pb1 (4.41 Å), 0.09 eV higher; O2–Pb1 (3.92 Å) from a pushed guess, 0.38 eV higher; O2–Pb1 (3.92 Å) from its first guess, 0.47 eV higher; O2–Pb1 (4.06 Å), 0.63 eV higher; O1–Pb2 (4.13 Å), 0.75 eV higher. O1–Pb2 (3.34 Å) doesn't count, since on relaxing one of the two atoms goes back to its own site. O1–Pb1 (2.21 Å), O1–Pb1 (2.22 Å), O1–Pb2 (3.06 Å), O2–Pb1 (2.19 Å), O2–Pb2 (2.40 Å), O2–Pb2 (2.74 Å), O3–Pb1 (2.11 Å), O3–Pb2 (2.28 Å), O3–Pb2 (2.44 Å), O1–Pb2 (4.02 Å), O2–Pb1 (3.75 Å), O2–Pb2 (3.58 Å), O3–Pb1 (4.18 Å) and O3–Pb2 (2.99 Å) don't count, since in that potential one of the two atoms goes back to its own site. Further pairs were relaxed only with that potential, which puts O1–Pb1 (4.03 Å) higher, though it can misrank them, but can't rule out O3–Pb1 (4.46 Å) and O1–Pb1 (3.89 Å). The relaxation kept any symmetry that the pair has, which may be all that stops its atoms from going back.", "The remaining notes are on the crystal's structure and ground state.", "Learned potentials relaxed some other structures of this formula and put them higher, and DFT didn't calculate them, so one may still be lower."]}, "run_times": {"this_property": ["The learned potential PET-OMat, relaxations of a supercell with an antisite pair, 2 runs (80 atoms): 1.9 min (10 defect positions) and 2.5 min (13 defect positions) on 16 vCPUs (Intel Xeon).", "r²SCAN relaxation in a fixed cell, unconverged (80 atoms, 9 k-points, 60 steps): 35 min on 16 vCPUs (AMD EPYC).", "r²SCAN relaxation in a fixed cell, 10 runs (80 atoms, 9 k-points): from 5.9 min (12 steps) to 53 min (33 steps) on 16 vCPUs, summing to 2.9 h.", "r²SCAN single point, 17 runs (80 atoms): from 1.9 min (16 k-points) to 11 min (9 k-points, spin-polarised) on 16 vCPUs, summing to 81 min.", "r²SCAN single point, 2 runs (20 atoms): 17 s (36 k-points) and 47 s (64 k-points) on 4 vCPUs (Intel Xeon).", "Together these used 78 vCPU-hours.", "Its runs, timed or not, include those on the perfect crystal."]}}